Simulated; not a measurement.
{"series": "RuCp2* (Cp is cyclopentadienyl, C5H5), on the clean faces of conductors", "what_changes": "the face", "about": "These values are gathered from the members' own records, and the series may have further members that aren't given here. A pair of members is compared in the methods that have both. The methods disagree on it if two put it in opposite orders, each by more than any stated margin, and it's otherwise too close to tell if one is within that margin. Signs are counted likewise. A percentage is null where the mean size is within the margin. Agreement between methods doesn't show that they're right.", "quantities": [{"quantity": "the energy of RuCp2(g) → RuCp2*, in eV", "methods_and_checks": ["Plane-wave PAW DFT. rev-vdW-DF2 made the structures and vibrations, from starts that learned potentials proposed, and r²SCAN+rVV10, optB88-vdW and RPBE are single points on those structures. optB88-vdW is close kin to rev-vdW-DF2, so their agreement shows little, and RPBE has no dispersion, so it binds large fragments too weakly. A star marks what is adsorbed. Each fragment is alone in its cell on a clean face, where a film that grows is crowded and rough. Energies are electronic, with no zero-point energy unless they say so. Against 9 binding energies of H, O and small molecules on Ru, Rh and Ir, derived from measurements, the mean absolute error was 0.33 eV (29% of the mean size) in rev-vdW-DF2, 0.49 (43%) in r²SCAN+rVV10, 0.33 (29%) in optB88-vdW and 0.29 (25%) in RPBE. In rev-vdW-DF2, all of them were too strong. RPBE's error is mostly that of NH₃ and two alkanes, which it binds too weakly or not at all. In rev-vdW-DF2, 7 differences between them of over 0.2 eV (0.61 on average) were 25% off, and 100% had the right sign. So rev-vdW-DF2 missed our pass mark (0.2 eV and 25%, with differences under 50% off and 85% right in sign). Trends between faces are barely tested. No measured case had a halogen, a precursor or a large ligand, or was on Mo or a compound. In all 26 whole reactions that were checked against tabulated enthalpies (of metal halides, carbonyls and RuO₄), all four methods put the way from the gaseous precursor to the film too far uphill, by a mean 1.6 to 1.9 eV a molecule (47% to 57% of the mean size). Their spread doesn't show this error, and how it's shared among the steps is unknown."], "members": [{"member": "CsCl-type RuSi(110)", "rev-vdW-DF2": -0.57, "r²SCAN+rVV10": -0.71, "optB88-vdW": -0.64, "RPBE": 0.42}, {"member": "Ru(0001)", "rev-vdW-DF2": -1.12, "r²SCAN+rVV10": -1.43, "optB88-vdW": -1.06, "RPBE": 0.53}, {"member": "Ru(10-11)", "rev-vdW-DF2": -1.32, "r²SCAN+rVV10": -1.63, "optB88-vdW": -1.25, "RPBE": 0.31}, {"member": "Ru(10-15)", "note": "In DFT 1 of its 2 starts didn't stay whole, and the lowest of those became Ru(Cp)* + (Cp)*, so this minimum may be a high and short-lived one, whose energy is no guide to how strongly the face binds it.", "rev-vdW-DF2": -3.41, "r²SCAN+rVV10": -3.79, "optB88-vdW": -3.29, "RPBE": -0.59}, {"member": "RuAl(100)", "rev-vdW-DF2": -0.54, "r²SCAN+rVV10": -0.59, "optB88-vdW": -0.62, "RPBE": 0.17}, {"member": "RuAl(110)", "rev-vdW-DF2": -0.86, "r²SCAN+rVV10": -1.01, "optB88-vdW": -0.86, "RPBE": 0.28}], "agreement": {"margin": 0.05, "all methods but RPBE": {"on_each_member's_sign": {"agree": 6, "disagree": 0}, "on_each_pair's_order": {"agree": 14, "disagree": 0, "too_close_to_tell": 1}}, "all methods": {"on_each_member's_sign": {"agree": 1, "disagree": 5}, "on_each_pair's_order": {"agree": 8, "disagree": 6, "too_close_to_tell": 1}}, "r²SCAN+rVV10 against rev-vdW-DF2": {"on_each_member's_sign": {"agree": 6, "disagree": 0}, "on_each_pair's_order": {"agree": 14, "disagree": 0, "too_close_to_tell": 1}, "mean_difference": -0.223, "mean_absolute_difference_as_percent_of_the_mean_size": 17.1, "mean_absolute_difference_in_changes_between_members_as_percent_of_their_mean_size": 13.8}, "optB88-vdW against rev-vdW-DF2": {"on_each_member's_sign": {"agree": 6, "disagree": 0}, "on_each_pair's_order": {"agree": 14, "disagree": 0, "too_close_to_tell": 1}, "mean_difference": 0.0167, "mean_absolute_difference_as_percent_of_the_mean_size": 5.1, "mean_absolute_difference_in_changes_between_members_as_percent_of_their_mean_size": 8.8}, "RPBE against rev-vdW-DF2": {"on_each_member's_sign": {"agree": 1, "disagree": 5}, "on_each_pair's_order": {"agree": 8, "disagree": 5, "too_close_to_tell": 2}, "mean_difference": 1.49, "mean_absolute_difference_as_percent_of_the_mean_size": 114.3, "mean_absolute_difference_in_changes_between_members_as_percent_of_their_mean_size": 77.2}}}]}